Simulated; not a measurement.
{"formula": "ZrFe6Ga6", "space_group": "Immm", "property": "relaxed structure and formation energy", "method": {"name": "r²SCAN", "program": "dft", "known_error": "On magnetic metals in our tests, it missed measured formation enthalpies by 0.08 eV per atom and volumes by 2% on average. Its competing phases and elements may have used one too. Put on one zero, their energies agreed within 0.13 meV per atom in nine of ten, but about one magnetic run in fifty ended in another state."}, "notes": ["A learned potential took the relaxation's first steps, and DFT finished it. No distortion of lower symmetry was looked for, except any that an order of spins or orbitals brings, so the crystal may be unstable against one.", "The hull is built from a list of measured and predicted phases of these elements, in the same method. Most of those were relaxed by a learned potential and then loosely by DFT, which in a few left the potential's cell as it was.", "In our tests the cohesive energies of 22 transition metals missed by 0.4 eV per atom on average, and a compound carries its elements' errors in proportion.", "The states at the Fermi level are averaged over about 0.1 eV.", "A label such as Fe1 counts that element's sites, in the structure's order.", "The formation energy is relative to ω-Zr (lower in r²SCAN than its usual form), ferromagnetic bcc Fe and α-Ga.", "Our list of phases has no other structure of this formula, so none was compared.", "r²SCAN puts the magnetic metals Cr, Fe and Co too low in energy beside many of their compounds, so one that has been made can seem unstable, most of all where that element is among its competing phases. In our tests, the formation energies of CoSb, Co₂P, Zr₂Co, HfCo₂, FeGe, FeSi and Cr₃Si lay about 0.1 to 0.2 eV per atom above measured ones, but those of Pt's alloys with Cr or Fe (CrPt₃, FePt, FePt₃ and Fe₃Pt) lay about as far below.", "r²SCAN can give a metal moments that are too large, or that the real one lacks, and can choose the wrong order."], "values": {"formation_energy_eV_per_atom": -0.272, "energy_above_hull_meV_per_atom": 0, "cohesive_energy_eV_per_atom": 4.17, "band_gap_eV": 0.0, "states_at_fermi_level_per_eV_per_atom": 0.37, "unenhanced_sommerfeld_coefficient_mJ_per_K2_per_mol_of_atoms": 0.87, "density_g_per_cm3": 7.75, "volume_Å3_per_atom": 13.93, "magnetic_order": "ferromagnetic", "kind_of_order_is_decided_in_this_method": true, "net_moment_μB_per_formula_unit": 13.93, "dimensions_of_bonding": 3, "is_polar": false, "nearest_neighbours_Å": {"Fe–Fe": 2.48, "Fe–Ga": 2.53, "Zr–Ga": 2.8}, "neighbours": {"Zr": "8 Ga (2 at 2.80, 4 at 2.93 and 2 at 2.94 Å) and 12 Fe (4 at 3.23 and 8 at 3.26 Å)", "Fe1": "4 Fe at 2.48 Å, 6 Ga (4 at 2.57 and 2 at 2.60 Å) and 2 Zr at 3.23 Å [distorted icosahedron]", "Fe2": "4 Fe (2 at 2.48 and 2 at 2.49 Å), 6 Ga (2 at 2.53, 2 at 2.57 and 2 at 2.58 Å) and 2 Zr at 3.26 Å [icosahedron]", "Ga1": "6 Fe (4 at 2.57 and 2 at 2.60 Å), 1 Zr at 2.80 Å and 7 Ga (1 at 2.87, 2 at 3.09 and 4 at 3.18 Å)", "Ga2": "6 Fe (2 at 2.57 and 4 at 2.58 Å), 7 Ga (1 at 2.70, 2 at 2.85 and 4 at 3.18 Å) and 1 Zr at 2.94 Å", "Ga3": "6 Fe (4 at 2.53 and 2 at 2.57 Å), 5 Ga (2 at 2.85 and 3 at 3.09 Å) and 2 Zr at 2.93 Å"}, "lowest_mixture_of_other_formulas": [{"formula": "Fe3Ga", "space_group": "Pm-3m", "share_of_atoms": 0.577, "formation_energy_eV_per_atom": -0.126, "structure_is_from": "the Materials Project"}, {"formula": "ZrGa3", "space_group": "I4/mmm", "share_of_atoms": 0.308, "formation_energy_eV_per_atom": -0.521, "structure_is_from": "the Materials Project"}, {"formula": "FeGa3", "space_group": "P4_2/mnm", "share_of_atoms": 0.115, "formation_energy_eV_per_atom": -0.103, "structure_is_from": "the Materials Project"}], "energy_above_that_mixture_meV_per_atom": -27}, "structure": {"cell": {"a": 4.984, "b": 8.472, "c": 8.575}, "sites": [["Zr", "2a", 0, 0, 0], ["Fe", "4h", 0, 0.258, 0.5], ["Fe", "8k", 0.25, 0.25, 0.25], ["Ga", "4g", 0, 0.3308, 0], ["Ga", "4i", 0, 0, 0.3426], ["Ga", "4j", 0.5, 0, 0.1803]], "relaxed_in": "r²SCAN", "before_relaxation": {"source": "a calculated one from the Materials Project", "space_group": "Immm", "cell": {"a": 4.99, "b": 8.425, "c": 8.597}, "sites": [["Zr", "2a", 0, 0, 0], ["Fe", "4h", 0, 0.2549, 0.5], ["Fe", "8k", 0.25, 0.25, 0.25], ["Ga", "4g", 0, 0.3317, 0], ["Ga", "4i", 0, 0, 0.3408], ["Ga", "4j", 0.5, 0, 0.1737]]}}, "notes_on_the_results": {"notes": ["The relaxed crystal is itself among the listed phases, one from the Materials Project, and the Materials Project or the COD lists a sample in its space group."]}, "run_times": {"relaxation_and_ground_state": ["r²SCAN single point, 2 runs (13 atoms): 7 s (48 k-points, spin-polarised) and 14 s (256 k-points, light settings) on 4 vCPUs (AMD EPYC).", "r²SCAN single point, 15 runs (spin-polarised): from 7 s (13 atoms, 256 k-points, light settings) to 2.2 min (52 atoms, 144 k-points) on 16 vCPUs (AMD EPYC), summing to 8.2 min.", "r²SCAN relaxation, 6 runs (spin-polarised): from 19 s (13 atoms, 256 k-points, 5 steps) to 2.6 min (52 atoms, 64 k-points, 5 steps) on 16 vCPUs (AMD EPYC), summing to 5.7 min.", "r²SCAN single point (13 atoms, 256 k-points, spin-polarised, light settings): 1.7 min on 16 vCPUs (Intel Xeon).", "r²SCAN single point with band energies (13 atoms, 576 k-points, bands at 228 k-points, spin-polarised): 71 s on 16 vCPUs (Intel Xeon).", "Together these used 4.5 vCPU-hours."]}}